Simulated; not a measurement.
{"formula": "HfRhAl", "space_group": "Pnma", "property": "orbital make-up of the electronic states", "method": {"name": "r²SCAN, with Löwdin's projections of the states", "program": "our DFT code", "known_error": "In our tests on 61 crystals, our DFT code and VASP agreed within 0.05 eV on a centre and 1 point on a share nine times in ten, but another choice of orbitals often changes a share by 10 to 60% of itself, and typically moves a centre by 0.1 eV, or by 0.3 for an early metal's d and 0.7 for a metal's p."}, "notes": ["Our DFT code projects the states on free atoms' orbitals, made orthogonal by Löwdin's method, and our own script averages over energy, so counts and shares are approximate.", "A shell's centre is the mean energy of the middle 80% of its filled states, over all its element's atoms, and its marks are the means around their 10% and 90% points. Its count includes its share of the bonds, so a formally empty shell has one too.", "Energies are from the Fermi level, and states are counted down to −12 eV, or −17 for Hf 5d and Al 3p. A shell may have gaps between its marks, so its centre is a mean and needn't be a level. Weight in a distant band can pull a mark far out, and the centre too.", "Densities of states are of both spins, and are converged to about 5%, except beside narrow peaks and in dips. Those at the Fermi level are averaged over about 0.1 eV, so beside a steep edge they take in its tail.", "The rest of the states lies in shells that aren't named, such as most elements' outer s, or in no orbital, as between the atoms. Most metals' empty p shells aren't projected on, so their neighbours' counts and shares take in part of that weight.", "These states are calculated without spin–orbit coupling, which would split Hf 5d."], "structure": {"cell": {"a": 6.604, "b": 4.27, "c": 7.156}, "sites": [["Hf", "4c", 0.0124, 0.25, 0.194], ["Rh", "4c", 0.3386, 0.25, 0.943], ["Al", "4c", 0.2092, 0.25, 0.6134]], "relaxed_in": "r²SCAN", "starting_structure": "a calculated one from the Open Quantum Materials Database"}, "values": {"filled_shells": {"Hf 5d": {"electrons_per_atom": 2.9, "centre_eV": -2.54, "lower_mark_eV": -5.7, "upper_mark_eV": -0.5}, "Rh 4d": {"electrons_per_atom": 8.3, "centre_eV": -3.31, "lower_mark_eV": -4.9, "upper_mark_eV": -1.8}, "Al 3p": {"electrons_per_atom": 2.3, "centre_eV": -3.12, "lower_mark_eV": -5.8, "upper_mark_eV": -0.7}}, "states_at_the_fermi_level_per_eV_per_atom": 0.37, "mean_states_per_eV_per_atom_in_ranges_from_the_fermi_level": {"−1.5 to 0 eV": 0.55, "−0.3 to 0 eV": 0.34, "0 to 0.3 eV": 0.46, "0 to 1.5 eV": 0.66}, "shares_at_the_fermi_level_percent": {"Hf 5d": 47, "Rh 4d": 24, "Al 3p": 20, "the rest": 9}, "states_at_the_fermi_level_per_eV_per_atom_of_its_element": {"Hf 5d": 0.52, "Rh 4d": 0.27, "Al 3p": 0.21}}, "ground_state": {"method": "r²SCAN", "program": "our DFT code", "energy_above_hull_meV_per_atom": 50, "magnetic_order": "none"}, "notes_on_the_results": {"notes": ["Within 1.5 eV of the Fermi level the density of states, per eV and atom and averaged over about 0.1 eV, is highest (0.95) at +0.75 eV. Within 1.5 eV of the Fermi level it is lowest (0.34) at −0.15 eV.", "The remaining notes are on the crystal's structure and ground state.", "The crystal lies 50 meV per atom above another structure of this formula, one from our own calculations in space group Pnma too but with its atoms arranged differently."]}, "run_times": {"this_property": ["Our DFT code, r²SCAN single point with density of states (12 atoms, 240 k-points, 1,350-point k-mesh for the density of states): 54 s on 16 vCPUs (Intel Xeon)."]}}